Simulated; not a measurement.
{"material": "amorphous Al₀.₆Ti₀.₄O₁.₇ on GaSb", "family": "amorphous insulators on silicon, germanium and other cubic channels", "design": {"channel": "GaSb", "host": "Al", "guest": "Ti", "share": 0.4, "nitrogen": 0}, "what": "one periodic stack of amorphous Al₀.₆Ti₀.₄O₁.₇ and GaSb(001), with two interfaces", "formula": "Al38Ga48Ti25O119Sb40", "method": "A stack is periodic, with two abrupt interfaces on GaSb(001), and has no native oxide, interlayer, hydrogen or fixed charge. Both of the channel's faces end in Ga. The insulator has just enough extra anions to take the electrons of the faces' cut bonds. The insulator was melted and quenched between the faces by the learned potential PET-MAD, with every mass set to 25 u, under restraints that keep the channel whole, its back bonds free of anions, the anions apart and the film unpolarised. Then r²SCAN relaxed it for up to about eight steps at one k-point, with the channel's inner planes held, and lined up the two sides by the potentials at their atoms. The insulator's edges are medians over 6 cells of the glass alone, which PET-MAD quenched and r²SCAN relaxed. They are from PBE0 with 1/ε∞ of exact exchange, in one snapshot of PET-MAD's zero-point and 300 K vibrations. The channel's edges are HSE06's at r²SCAN's lattice, with the valence edge raised as spin–orbit coupling raises r²SCAN's. The code is our DFT code, but for the channel's lattice and spin–orbit shift and the glass's ε∞, which are VASP's.", "check_against_measurements": {"summary": "This method failed its check, against internal photoemission from one group on 12 channels and photoemission from seven groups on silicon. Between channels, a change in the insulator's conduction edge over the channel's valence edge was 0.68 eV off (root mean square), where 0.5 was allowed and predicting no change gives 0.70. A change of insulator was 0.69 eV off for electrons, against 0.64, and 0.87 for holes, against 0.92. Without silica, both were about twice as far off as predicting no change. Against internal photoemission, the conduction edges of insulators other than silica lay 0.5 eV too low on silicon, on average, and 0.5 eV too high on germanium. Barriers for holes were 0.7 eV too high on average, and Al₂O₃'s and HfO₂'s on silicon 0.9 to 2.3 eV too high. Nine of the alloy channels weren't compared, SiGe among them. The channel's gap, which the barrier for electrons subtracts, is unchecked, as are the density, the permittivity and the bonds.", "properties": {}}, "caveats": ["The potential feels no long-range field, and it sets where the ions near the interface end up, and so the interface's dipole. Melting eight pairs again in r²SCAN moved their mean barriers by up to 0.7 eV, and the standard errors leave that out.", "A stack has a gap if r²SCAN gives it over 0.3 eV at its one k-point. The others are averaged in, and the mean is unsound if they are the majority.", "By our own rule, a cell is partly crystallised if its cations' strongest Bragg peak is over half a perfect crystal's. Glassy ones have 0.15 to 0.4 of it, and some lie between.", "The hybrid's gaps of these glasses can miss those of real films by about 2 eV either way. Silica's is 9.9 eV against a measured 8.9 (Afanas'ev and Stesmans, 2000)."], "against_photoemission": "This very pair wasn't compared. In the check's Al₂O₃ on GaSb, the insulator's conduction edge over the channel's valence edge is within 0.1 eV of one group's measured value, and the barrier for holes is 1.14 eV above what follows from that group's gap of the insulator. This design may miss by another amount.", "this_stack": {"electron_barrier_ev": 1.316, "hole_barrier_ev": 4.022, "r2scan_gap_at_one_k_point_ev": 0.439}, "mean_of_all_stacks": {"electron_barrier_ev": 1.525, "hole_barrier_ev": 3.812, "percent_with_a_gap": 100.0}, "partly_crystallised": false, "strongest_bragg_peak_of_the_cations": 0.245, "mean_atom_of_the_channel_faces": {"bonds_to_insulator_anions": 2.062, "bonds_to_insulator_cations": 0.438, "bonds_along_the_face": 0.0, "share_with_under_four_bonds": 0.0}, "largest_force_left_ev_angstrom": 0.073, "quench_ps": 13.8, "structure_from_learned_potential": {"lattice_angstrom": [[12.272, 0.0, 0.0], [0.0, 12.272, 0.0], [0.0, 0.0, 33.253]], "sites_fractional": [["Ga", 0.9789, 0.9693, 0.4492], ["Ga", 0.2576, 0.2646, 0.4637], ["Ga", 0.9597, 0.4999, 0.4693], ["Ga", 0.2396, 0.7122, 0.4694], ["Ga", 0.5081, 0.0357, 0.4679], ["Ga", 0.7913, 0.2744, 0.4696], ["Ga", 0.5483, 0.5395, 0.4553], ["Ga", 0.7541, 0.7583, 0.4548], ["Sb", 0.1185, 0.3881, 0.4224], ["Sb", 0.3823, 0.1404, 0.4155], ["Sb", 0.1382, 0.8637, 0.4137], ["Sb", 0.3819, 0.6277, 0.4166], ["Sb", 0.6379, 0.3703, 0.4182], ["Sb", 0.8736, 0.1314, 0.4162], ["Sb", 0.6123, 0.8856, 0.4187], ["Sb", 0.8765, 0.6258, 0.4118], ["Ga", 0.0056, 0.2559, 0.372], ["Ga", 0.256, 0.0047, 0.3707], ["Ga", 0.0032, 0.7504, 0.3681], ["Ga", 0.2461, 0.4963, 0.3716], ["Ga", 0.5072, 0.2559, 0.3691], ["Ga", 0.745, 0.0004, 0.3715], ["Ga", 0.504, 0.7585, 0.3696], ["Ga", 0.7516, 0.4995, 0.3691], ["Sb", 0.125, 0.125, 0.3229], ["Sb", 0.375, 0.375, 0.3229], ["Sb", 0.125, 0.625, 0.3229], ["Sb", 0.375, 0.875, 0.3229], ["Sb", 0.625, 0.125, 0.3229], ["Sb", 0.875, 0.375, 0.3229], ["Sb", 0.625, 0.625, 0.3229], ["Sb", 0.875, 0.875, 0.3229], ["Ga", 0.0, 0.0, 0.2768], ["Ga", 0.25, 0.25, 0.2768], ["Ga", 0.0, 0.5, 0.2768], ["Ga", 0.25, 0.75, 0.2768], ["Ga", 0.5, 0.0, 0.2768], ["Ga", 0.75, 0.25, 0.2768], ["Ga", 0.5, 0.5, 0.2768], ["Ga", 0.75, 0.75, 0.2768], ["Sb", 0.125, 0.375, 0.2307], ["Sb", 0.375, 0.125, 0.2307], ["Sb", 0.125, 0.875, 0.2307], ["Sb", 0.375, 0.625, 0.2307], ["Sb", 0.625, 0.375, 0.2307], ["Sb", 0.875, 0.125, 0.2307], ["Sb", 0.625, 0.875, 0.2307], ["Sb", 0.875, 0.625, 0.2307], ["Ga", 0.0, 0.25, 0.1845], ["Ga", 0.25, 0.0, 0.1845], ["Ga", 0.0, 0.75, 0.1845], ["Ga", 0.25, 0.5, 0.1845], ["Ga", 0.5, 0.25, 0.1845], ["Ga", 0.75, 0.0, 0.1845], ["Ga", 0.5, 0.75, 0.1845], ["Ga", 0.75, 0.5, 0.1845], ["Sb", 0.125, 0.125, 0.1384], ["Sb", 0.375, 0.375, 0.1384], ["Sb", 0.125, 0.625, 0.1384], ["Sb", 0.375, 0.875, 0.1384], ["Sb", 0.625, 0.125, 0.1384], ["Sb", 0.875, 0.375, 0.1384], ["Sb", 0.625, 0.625, 0.1384], ["Sb", 0.875, 0.875, 0.1384], ["Ga", 0.9969, 0.9967, 0.0932], ["Ga", 0.2501, 0.2525, 0.0927], ["Ga", 0.0008, 0.4989, 0.0906], ["Ga", 0.2425, 0.7555, 0.0919], ["Ga", 0.4981, 0.001, 0.0921], ["Ga", 0.7458, 0.2535, 0.0918], ["Ga", 0.4971, 0.4992, 0.0936], ["Ga", 0.7518, 0.7529, 0.0915], ["Sb", 0.1408, 0.3829, 0.0436], ["Sb", 0.3595, 0.1164, 0.0478], ["Sb", 0.117, 0.8779, 0.0449], ["Sb", 0.3716, 0.6252, 0.049], ["Sb", 0.6103, 0.3731, 0.0466], ["Sb", 0.8719, 0.1217, 0.0487], ["Sb", 0.6311, 0.8852, 0.0464], ["Sb", 0.8721, 0.6241, 0.0456], ["Ga", 0.0377, 0.2163, 0.0132], ["Ga", 0.2284, 0.0082, 0.9963], ["Ga", 0.0211, 0.726, 0.0011], ["Ga", 0.2516, 0.5319, 0.9926], ["Ga", 0.4932, 0.2296, 0.0043], ["Ga", 0.7274, 0.0355, 0.9979], ["Ga", 0.5143, 0.7373, 0.0106], ["Ga", 0.7158, 0.5211, 0.0056], ["O", 0.3899, 0.2059, 0.7877], ["O", 0.3133, 0.4423, 0.6889], ["Ti", 0.8645, 0.2321, 0.7683], ["O", 0.3553, 0.6243, 0.6528], ["O", 0.043, 0.7073, 0.6537], ["O", 0.0951, 0.6759, 0.5842], ["Al", 0.357, 0.8702, 0.832], ["O", 0.9498, 0.9084, 0.6176], ["O", 0.5182, 0.2839, 0.7147], ["O", 0.8417, 0.0632, 0.65], ["Ti", 0.714, 0.4578, 0.817], ["Al", 0.335, 0.6487, 0.8357], ["Al", 0.9472, 0.8037, 0.7429], ["O", 0.2022, 0.6719, 0.6987], ["Ti", 0.3505, 0.1084, 0.8244], ["O", 0.2245, 0.8163, 0.6238], ["O", 0.6783, 0.718, 0.746], ["Ti", 0.5713, 0.6944, 0.7112], ["O", 0.0523, 0.5662, 0.7933], ["Al", 0.3194, 0.4728, 0.8872], ["Ti", 0.3589, 0.4885, 0.6301], ["Al", 0.7138, 0.3504, 0.5543], ["Ti", 0.6754, 0.6096, 0.5277], ["O", 0.6199, 0.1464, 0.8105], ["Al", 0.3978, 0.876, 0.9317], ["Al", 0.4882, 0.9712, 0.5515], ["Ti", 0.1929, 0.6756, 0.6396], ["Al", 0.5611, 0.0344, 0.7846], ["Al", 0.5498, 0.4861, 0.8772], ["Ti", 0.9804, 0.3766, 0.6788], ["Ti", 0.2624, 0.9535, 0.6073], ["O", 0.878, 0.3511, 0.8937], ["Ti", 0.8683, 0.7586, 0.9125], ["O", 0.4485, 0.218, 0.9508], ["O", 0.0745, 0.1915, 0.8961], ["O", 0.5327, 0.9937, 0.6563], ["O", 0.0288, 0.3769, 0.6295], ["Ti", 0.9759, 0.7567, 0.6051], ["O", 0.1718, 0.1067, 0.7475], ["Ti", 0.6901, 0.2057, 0.8511], ["Al", 0.2232, 0.0762, 0.6921], ["O", 0.8578, 0.8897, 0.8788], ["O", 0.6288, 0.072, 0.4947], ["O", 0.7293, 0.8622, 0.6074], ["Al", 0.8781, 0.8733, 0.5154], ["O", 0.0701, 0.3701, 0.8392], ["O", 0.2497, 0.088, 0.6351], ["Al", 0.5526, 0.1035, 0.6245], ["Al", 0.7743, 0.3981, 0.6506], ["Al", 0.7158, 0.7245, 0.6242], ["Ti", 0.5705, 0.0996, 0.9368], ["Ti", 0.9015, 0.3754, 0.9448], ["O", 0.6558, 0.9515, 0.7642], ["O", 0.8572, 0.6852, 0.6294], ["O", 0.7884, 0.4348, 0.9695], ["O", 0.8667, 0.4928, 0.828], ["O", 0.5783, 0.7634, 0.8908], ["O", 0.4499, 0.9855, 0.8164], ["O", 0.4847, 0.0672, 0.739], ["O", 0.0823, 0.7762, 0.7601], ["Al", 0.7143, 0.8311, 0.7748], ["O", 0.7631, 0.3376, 0.6033], ["Ti", 0.129, 0.0597, 0.7979], ["O", 0.1122, 0.2924, 0.6955], ["Al", 0.8268, 0.019, 0.9053], ["Ti", 0.96, 0.9863, 0.6681], ["Al", 0.9355, 0.6176, 0.6746], ["O", 0.3082, 0.2027, 0.7023], ["O", 0.6185, 0.6324, 0.9934], ["Ti", 0.9692, 0.6084, 0.8415], ["O", 0.3411, 0.3748, 0.4993], ["Ti", 0.0932, 0.6192, 0.7379], ["Al", 0.1205, 0.8138, 0.8094], ["O", 0.9951, 0.1534, 0.7823], ["O", 0.6474, 0.1962, 0.6458], ["O", 0.9331, 0.6732, 0.7235], ["O", 0.1944, 0.9791, 0.5553], ["O", 0.084, 0.0495, 0.6796], ["O", 0.9919, 0.5939, 0.5089], ["O", 0.4817, 0.4192, 0.6374], ["Al", 0.3944, 0.2665, 0.9041], ["Al", 0.1445, 0.4048, 0.6025], ["Ti", 0.5745, 0.7156, 0.8407], ["O", 0.0455, 0.5182, 0.7001], ["Ti", 0.6117, 0.6874, 0.9359], ["O", 0.6601, 0.633, 0.471], ["Al", 0.4215, 0.1965, 0.7364], ["O", 0.0153, 0.4727, 0.9508], ["Ti", 0.4608, 0.9559, 0.7], ["O", 0.4029, 0.0139, 0.5109], ["Al", 0.9262, 0.3664, 0.8452], ["O", 0.6009, 0.184, 0.8937], ["Al", 0.7868, 0.194, 0.6304], ["Ti", 0.3237, 0.5779, 0.713], ["O", 0.2443, 0.5286, 0.9335], ["O", 0.5312, 0.5301, 0.5141], ["O", 0.1926, 0.1669, 0.828], ["O", 0.7846, 0.1167, 0.5847], ["O", 0.8595, 0.8399, 0.7835], ["O", 0.2624, 0.3324, 0.8902], ["O", 0.0397, 0.9419, 0.8157], ["O", 0.3594, 0.4729, 0.5693], ["O", 0.6186, 0.5671, 0.8351], ["Al", 0.0941, 0.8973, 0.5312], ["O", 0.9936, 0.7165, 0.9439], ["O", 0.4512, 0.2048, 0.6344], ["Al", 0.3226, 0.1981, 0.6119], ["O", 0.8659, 0.4939, 0.6673], ["O", 0.6636, 0.6859, 0.5761], ["Al", 0.6509, 0.33, 0.7291], ["O", 0.4484, 0.3966, 0.8961], ["O", 0.2534, 0.3222, 0.6276], ["O", 0.3569, 0.8538, 0.8833], ["O", 0.4781, 0.765, 0.9576], ["O", 0.2908, 0.9141, 0.9636], ["O", 0.3151, 0.9674, 0.6952], ["O", 0.2301, 0.5534, 0.7582], ["O", 0.4921, 0.9853, 0.9332], ["Al", 0.5461, 0.3026, 0.6595], ["O", 0.2079, 0.1466, 0.4899], ["O", 0.1438, 0.4046, 0.5517], ["O", 0.8611, 0.2842, 0.6661], ["O", 0.0635, 0.5756, 0.8796], ["O", 0.1588, 0.7818, 0.5107], ["O", 0.1369, 0.6315, 0.988], ["O", 0.7836, 0.9534, 0.5444], ["Al", 0.1516, 0.268, 0.8654], ["O", 0.4917, 0.8166, 0.7125], ["O", 0.7441, 0.2388, 0.522], ["O", 0.9207, 0.9009, 0.7076], ["O", 0.5789, 0.0695, 0.5736], ["O", 0.4592, 0.5974, 0.7295], ["O", 0.7382, 0.4874, 0.5394], ["O", 0.3832, 0.154, 0.8727], ["O", 0.673, 0.4226, 0.7681], ["O", 0.7179, 0.024, 0.9418], ["O", 0.639, 0.6787, 0.6634], ["Al", 0.2806, 0.0852, 0.5273], ["O", 0.2416, 0.757, 0.8253], ["O", 0.3951, 0.9496, 0.5914], ["O", 0.22, 0.5905, 0.5084], ["O", 0.754, 0.7491, 0.9438], ["O", 0.2481, 0.9691, 0.8115], ["O", 0.5682, 0.3358, 0.5556], ["O", 0.3253, 0.1776, 0.5621], ["O", 0.8839, 0.3811, 0.4828], ["O", 0.8687, 0.8663, 0.4626], ["Ti", 0.0924, 0.5833, 0.9341], ["Al", 0.9178, 0.8718, 0.8307], ["O", 0.7454, 0.2245, 0.7394], ["O", 0.9773, 0.815, 0.5503], ["O", 0.4219, 0.5813, 0.8712], ["O", 0.1209, 0.1145, 0.9812], ["O", 0.9544, 0.3258, 0.7419], ["O", 0.4384, 0.7458, 0.8167], ["Al", 0.1004, 0.6549, 0.5312], ["O", 0.5598, 0.8594, 0.5377], ["O", 0.1986, 0.5277, 0.6225], ["O", 0.6135, 0.5532, 0.9175], ["Al", 0.6867, 0.8323, 0.5545], ["O", 0.7938, 0.1095, 0.8669], ["Al", 0.8174, 0.9798, 0.601], ["O", 0.6605, 0.3892, 0.6806], ["Al", 0.1603, 0.4682, 0.8028], ["Al", 0.0284, 0.1328, 0.9383], ["Ti", 0.4617, 0.4108, 0.5349], ["O", 0.9975, 0.9735, 0.5054], ["Al", 0.698, 0.1001, 0.5396], ["O", 0.8545, 0.6561, 0.8768], ["Al", 0.2521, 0.4622, 0.5285], ["O", 0.6087, 0.133, 0.9927], ["O", 0.2557, 0.5201, 0.8388], ["Ti", 0.0939, 0.2506, 0.75], ["O", 0.1759, 0.3475, 0.7728], ["O", 0.6809, 0.7948, 0.8238], ["Al", 0.2471, 0.3194, 0.6817], ["O", 0.0062, 0.7563, 0.8371], ["O", 0.645, 0.3737, 0.8543], ["O", 0.824, 0.2922, 0.8171], ["O", 0.9404, 0.0266, 0.9351], ["O", 0.7682, 0.7574, 0.5165], ["O", 0.9594, 0.246, 0.9655]]}, "structure_after_r2scan": {"lattice_angstrom": [[12.272, 0.0, 0.0], [0.0, 12.272, 0.0], [0.0, 0.0, 33.253]], "sites_fractional": [["Ga", 0.9824, 0.9659, 0.4475], ["Ga", 0.2606, 0.2603, 0.4615], ["Ga", 0.966, 0.4948, 0.4674], ["Ga", 0.2434, 0.7112, 0.4674], ["Ga", 0.512, 0.0316, 0.465], ["Ga", 0.797, 0.2697, 0.468], ["Ga", 0.551, 0.5352, 0.4533], ["Ga", 0.7571, 0.7558, 0.4535], ["Sb", 0.1219, 0.3858, 0.4217], ["Sb", 0.3865, 0.1406, 0.4142], ["Sb", 0.141, 0.8597, 0.4129], ["Sb", 0.3857, 0.6261, 0.4161], ["Sb", 0.6416, 0.3668, 0.4184], ["Sb", 0.8778, 0.1278, 0.4154], ["Sb", 0.6145, 0.8825, 0.4179], ["Sb", 0.8781, 0.6227, 0.4115], ["Ga", 0.0063, 0.2557, 0.3712], ["Ga", 0.2576, 0.0049, 0.3704], ["Ga", 0.0023, 0.7489, 0.3676], ["Ga", 0.2477, 0.4969, 0.3712], ["Ga", 0.5097, 0.2582, 0.3682], ["Ga", 0.7459, 0.0004, 0.3709], ["Ga", 0.504, 0.7581, 0.3687], ["Ga", 0.7512, 0.4989, 0.3686], ["Sb", 0.125, 0.125, 0.3229], ["Sb", 0.375, 0.375, 0.3229], ["Sb", 0.125, 0.625, 0.3229], ["Sb", 0.375, 0.875, 0.3229], ["Sb", 0.625, 0.125, 0.3229], ["Sb", 0.875, 0.375, 0.3229], ["Sb", 0.625, 0.625, 0.3229], ["Sb", 0.875, 0.875, 0.3229], ["Ga", 0.0, 0.0, 0.2768], ["Ga", 0.25, 0.25, 0.2768], ["Ga", 0.0, 0.5, 0.2768], ["Ga", 0.25, 0.75, 0.2768], ["Ga", 0.5, 0.0, 0.2768], ["Ga", 0.75, 0.25, 0.2768], ["Ga", 0.5, 0.5, 0.2768], ["Ga", 0.75, 0.75, 0.2768], ["Sb", 0.125, 0.375, 0.2307], ["Sb", 0.375, 0.125, 0.2307], ["Sb", 0.125, 0.875, 0.2307], ["Sb", 0.375, 0.625, 0.2307], ["Sb", 0.625, 0.375, 0.2307], ["Sb", 0.875, 0.125, 0.2307], ["Sb", 0.625, 0.875, 0.2307], ["Sb", 0.875, 0.625, 0.2307], ["Ga", 0.0, 0.25, 0.1845], ["Ga", 0.25, 0.0, 0.1845], ["Ga", 0.0, 0.75, 0.1845], ["Ga", 0.25, 0.5, 0.1845], ["Ga", 0.5, 0.25, 0.1845], ["Ga", 0.75, 0.0, 0.1845], ["Ga", 0.5, 0.75, 0.1845], ["Ga", 0.75, 0.5, 0.1845], ["Sb", 0.125, 0.125, 0.1384], ["Sb", 0.375, 0.375, 0.1384], ["Sb", 0.125, 0.625, 0.1384], ["Sb", 0.375, 0.875, 0.1384], ["Sb", 0.625, 0.125, 0.1384], ["Sb", 0.875, 0.375, 0.1384], ["Sb", 0.625, 0.625, 0.1384], ["Sb", 0.875, 0.875, 0.1384], ["Ga", 0.9971, 0.9953, 0.0928], ["Ga", 0.2508, 0.2526, 0.0923], ["Ga", 0.0011, 0.4992, 0.0903], ["Ga", 0.2416, 0.7553, 0.0914], ["Ga", 0.4984, 0.0008, 0.0917], ["Ga", 0.7452, 0.2537, 0.0916], ["Ga", 0.4969, 0.4982, 0.0932], ["Ga", 0.7525, 0.7529, 0.0914], ["Sb", 0.1401, 0.382, 0.042], ["Sb", 0.3581, 0.1143, 0.0468], ["Sb", 0.1158, 0.8755, 0.043], ["Sb", 0.3698, 0.6238, 0.0477], ["Sb", 0.6091, 0.3715, 0.0452], ["Sb", 0.8713, 0.1211, 0.0478], ["Sb", 0.6308, 0.8834, 0.0451], ["Sb", 0.8716, 0.623, 0.0443], ["Ga", 0.0362, 0.2156, 0.012], ["Ga", 0.2264, 0.0074, 0.995], ["Ga", 0.0208, 0.7217, 0.9988], ["Ga", 0.2494, 0.5278, 0.9911], ["Ga", 0.4929, 0.2252, 0.0029], ["Ga", 0.7277, 0.0326, 0.9968], ["Ga", 0.512, 0.7367, 0.0092], ["Ga", 0.715, 0.5198, 0.0047], ["O", 0.3858, 0.1969, 0.7849], ["O", 0.3125, 0.4368, 0.6863], ["Ti", 0.8652, 0.2302, 0.7664], ["O", 0.3568, 0.6201, 0.6497], ["O", 0.0459, 0.6998, 0.6511], ["O", 0.0997, 0.6703, 0.5822], ["Al", 0.3519, 0.8575, 0.8296], ["O", 0.9514, 0.903, 0.6165], ["O", 0.5192, 0.277, 0.7129], ["O", 0.8431, 0.0577, 0.649], ["Ti", 0.716, 0.452, 0.8151], ["Al", 0.3326, 0.6363, 0.8324], ["Al", 0.9482, 0.7996, 0.7426], ["O", 0.2041, 0.6665, 0.6964], ["Ti", 0.3474, 0.1012, 0.8221], ["O", 0.226, 0.8122, 0.6215], ["O", 0.6784, 0.7071, 0.7432], ["Ti", 0.5726, 0.6848, 0.708], ["O", 0.0534, 0.5597, 0.7903], ["Al", 0.3187, 0.4636, 0.8851], ["Ti", 0.3607, 0.4836, 0.6274], ["Al", 0.7168, 0.3444, 0.552], ["Ti", 0.6783, 0.6035, 0.5254], ["O", 0.6167, 0.1352, 0.8086], ["Al", 0.3975, 0.8748, 0.9298], ["Al", 0.4931, 0.9673, 0.5483], ["Ti", 0.1971, 0.6701, 0.637], ["Al", 0.5577, 0.024, 0.7826], ["Al", 0.5495, 0.4782, 0.8746], ["Ti", 0.9827, 0.3752, 0.6766], ["Ti", 0.2664, 0.9478, 0.6042], ["O", 0.8782, 0.3518, 0.8921], ["Ti", 0.8663, 0.7539, 0.9103], ["O", 0.4489, 0.2111, 0.9486], ["O", 0.0706, 0.1866, 0.8939], ["O", 0.5313, 0.9872, 0.6542], ["O", 0.0315, 0.3746, 0.6273], ["Ti", 0.9798, 0.7516, 0.6032], ["O", 0.1704, 0.1001, 0.7449], ["Ti", 0.6883, 0.1981, 0.8489], ["Al", 0.225, 0.0693, 0.6895], ["O", 0.8563, 0.8858, 0.8768], ["O", 0.6309, 0.066, 0.4936], ["O", 0.7315, 0.8566, 0.6056], ["Al", 0.8819, 0.8696, 0.5136], ["O", 0.0706, 0.3608, 0.8359], ["O", 0.2546, 0.0808, 0.6327], ["Al", 0.555, 0.0972, 0.6228], ["Al", 0.7755, 0.3937, 0.6486], ["Al", 0.7186, 0.7184, 0.6218], ["Ti", 0.5725, 0.0958, 0.9355], ["Ti", 0.9007, 0.3741, 0.9437], ["O", 0.6505, 0.9387, 0.7618], ["O", 0.8603, 0.6805, 0.6272], ["O", 0.788, 0.4357, 0.9673], ["O", 0.8687, 0.4885, 0.8253], ["O", 0.5709, 0.7582, 0.8892], ["O", 0.4386, 0.976, 0.8112], ["O", 0.4868, 0.0613, 0.7363], ["O", 0.0846, 0.7715, 0.7589], ["Al", 0.7099, 0.8188, 0.7734], ["O", 0.7629, 0.3323, 0.6015], ["Ti", 0.1204, 0.0525, 0.7946], ["O", 0.1136, 0.2869, 0.6925], ["Al", 0.8271, 0.0152, 0.9035], ["Ti", 0.9614, 0.9811, 0.6668], ["Al", 0.9386, 0.6122, 0.6727], ["O", 0.3089, 0.1963, 0.6998], ["O", 0.6147, 0.6293, 0.9909], ["Ti", 0.9704, 0.6082, 0.8389], ["O", 0.3453, 0.3707, 0.4973], ["Ti", 0.0948, 0.6176, 0.7368], ["Al", 0.1286, 0.8195, 0.8076], ["O", 0.9949, 0.1492, 0.7788], ["O", 0.6496, 0.1892, 0.6442], ["O", 0.9372, 0.6717, 0.7208], ["O", 0.1985, 0.9753, 0.5528], ["O", 0.0864, 0.0453, 0.6758], ["O", 0.9956, 0.5926, 0.5062], ["O", 0.4827, 0.4125, 0.6354], ["Al", 0.3956, 0.2585, 0.9022], ["Al", 0.1471, 0.3989, 0.5998], ["Ti", 0.5677, 0.7051, 0.8402], ["O", 0.0459, 0.5143, 0.698], ["Ti", 0.6071, 0.6815, 0.9346], ["O", 0.6624, 0.6296, 0.4697], ["Al", 0.4222, 0.1892, 0.734], ["O", 0.0168, 0.4695, 0.9498], ["Ti", 0.4619, 0.948, 0.6982], ["O", 0.4063, 0.0095, 0.5082], ["Al", 0.9273, 0.3634, 0.844], ["O", 0.6002, 0.1804, 0.8914], ["Al", 0.789, 0.189, 0.629], ["Ti", 0.3238, 0.5719, 0.7107], ["O", 0.244, 0.5214, 0.9304], ["O", 0.533, 0.5259, 0.5124], ["O", 0.191, 0.1527, 0.8267], ["O", 0.7882, 0.1114, 0.5834], ["O", 0.8548, 0.825, 0.7826], ["O", 0.263, 0.3221, 0.8874], ["O", 0.0252, 0.942, 0.8106], ["O", 0.3623, 0.4697, 0.567], ["O", 0.6179, 0.5579, 0.8324], ["Al", 0.0975, 0.8937, 0.5291], ["O", 0.9897, 0.7107, 0.9412], ["O", 0.4537, 0.1984, 0.6324], ["Al", 0.3259, 0.1917, 0.6095], ["O", 0.8665, 0.4902, 0.6651], ["O", 0.667, 0.6805, 0.5737], ["Al", 0.6521, 0.3233, 0.7273], ["O", 0.4483, 0.3886, 0.8931], ["O", 0.2553, 0.315, 0.6249], ["O", 0.3553, 0.8575, 0.8809], ["O", 0.4743, 0.7624, 0.9559], ["O", 0.2912, 0.9198, 0.9605], ["O", 0.3165, 0.9608, 0.6943], ["O", 0.2309, 0.5478, 0.7559], ["O", 0.4961, 0.9806, 0.9306], ["Al", 0.548, 0.2964, 0.6576], ["O", 0.2094, 0.1424, 0.4878], ["O", 0.1478, 0.4001, 0.5491], ["O", 0.8637, 0.2807, 0.6638], ["O", 0.0613, 0.5687, 0.8768], ["O", 0.1631, 0.7786, 0.5091], ["O", 0.1403, 0.6331, 0.9836], ["O", 0.7867, 0.9488, 0.5429], ["Al", 0.1507, 0.2593, 0.8633], ["O", 0.4922, 0.8068, 0.7086], ["O", 0.7497, 0.2325, 0.5203], ["O", 0.9254, 0.9002, 0.7081], ["O", 0.5825, 0.0642, 0.572], ["O", 0.4612, 0.5878, 0.7257], ["O", 0.7407, 0.4805, 0.5364], ["O", 0.3872, 0.1485, 0.8689], ["O", 0.6768, 0.4159, 0.7659], ["O", 0.7197, 0.0227, 0.9401], ["O", 0.6408, 0.6701, 0.6603], ["Al", 0.2848, 0.0809, 0.5245], ["O", 0.2398, 0.7434, 0.8247], ["O", 0.3987, 0.9432, 0.588], ["O", 0.224, 0.5871, 0.506], ["O", 0.7503, 0.7427, 0.9404], ["O", 0.2302, 0.9434, 0.807], ["O", 0.5714, 0.3288, 0.5524], ["O", 0.33, 0.172, 0.5597], ["O", 0.8897, 0.3761, 0.4808], ["O", 0.8711, 0.8642, 0.4608], ["Ti", 0.0932, 0.5788, 0.9317], ["Al", 0.9149, 0.8629, 0.829], ["O", 0.7469, 0.2173, 0.7374], ["O", 0.9817, 0.8105, 0.5488], ["O", 0.4224, 0.5727, 0.8675], ["O", 0.1198, 0.115, 0.9795], ["O", 0.9564, 0.3225, 0.7396], ["O", 0.4348, 0.7359, 0.8138], ["Al", 0.1047, 0.6513, 0.529], ["O", 0.5636, 0.8542, 0.5351], ["O", 0.2017, 0.5209, 0.6204], ["O", 0.6113, 0.5488, 0.9145], ["Al", 0.69, 0.8264, 0.5524], ["O", 0.794, 0.105, 0.8644], ["Al", 0.8194, 0.9744, 0.5996], ["O", 0.6619, 0.3822, 0.6787], ["Al", 0.1596, 0.4602, 0.8004], ["Al", 0.0264, 0.1306, 0.9372], ["Ti", 0.465, 0.4057, 0.5327], ["O", 0.9999, 0.9691, 0.5038], ["Al", 0.7023, 0.0952, 0.5379], ["O", 0.8531, 0.6584, 0.8712], ["Al", 0.2555, 0.4586, 0.5259], ["O", 0.6096, 0.1308, 0.9906], ["O", 0.2559, 0.5081, 0.8363], ["Ti", 0.0952, 0.2459, 0.7467], ["O", 0.1785, 0.3407, 0.7699], ["O", 0.6719, 0.7854, 0.8219], ["Al", 0.2488, 0.3132, 0.679], ["O", 0.0129, 0.7557, 0.835], ["O", 0.646, 0.3663, 0.8516], ["O", 0.8261, 0.2881, 0.8153], ["O", 0.941, 0.0224, 0.9328], ["O", 0.7729, 0.7538, 0.5147], ["O", 0.9565, 0.2436, 0.9639]]}, "definitions": "The barrier for holes is the channel's valence edge less the insulator's, and that for electrons is the insulator's conduction edge less the channel's. By our own rule, the glass's valence edge passes over one filled level for every 20 anions, which in oxides usually puts it 0.2 to 0.7 eV under the highest, and with nitrogen can put it further. Its conduction edge passes over up to as many empty levels that are spread over fewer than ten atoms.", "run_times": ["r²SCAN and HSE06 on the channel's crystal in our DFT code (8 atoms): 64 s on 16 vCPUs (AMD EPYC).", "melt, quench and vibrations of the glass with PET-MAD, 6 runs (116 atoms): 2,642 to 3,675 s each on 4 vCPUs (AMD EPYC).", "r²SCAN relaxation of the glass in our DFT code, 6 runs (116 atoms): 158 to 396 s each on 16 vCPUs (AMD EPYC, Intel Xeon).", "levels of the glass in our DFT code, once with HSE06 and twice with dielectric-dependent PBE0, 6 runs (116 atoms): 231 to 496 s each on 16 vCPUs (AMD EPYC, Intel Xeon).", "melt and quench of the insulator on the channel with PET-MAD, 10 runs (270 atoms): 803 to 1,779 s each on 16 vCPUs (AMD EPYC, Intel Xeon).", "r²SCAN relaxation of the stack in our DFT code, 10 runs (270 atoms): 273 to 785 s each on 16 vCPUs (AMD EPYC, Intel Xeon)."]}